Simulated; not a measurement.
{"step": "Ru(acac)2(CO)2* → Ru(acac)(CO)2* + acac*", "abbreviations": {"acac": "acetylacetonate, C5H7O2"}, "face": "RuAl(100)", "about": "Part of a network of reactions for the thermal atomic layer deposition of RuAl on itself. The slab was cut from the crystal at rev-vdW-DF2's lattice (a = 2.993 Å), and is 8.8 Å thick, with its lowest 57% of atoms held and Al outermost. In rev-vdW-DF2 it had the lowest surface energy of 8 endings of 5 low-index faces that aren't polar, each in its smallest cell, at chemical potentials midway between those of the film's equilibria with its two neighbouring solids. In rev-vdW-DF2's tests of this slab with Cl, CO and an adatom, a finer k-mesh than the energies' moved an energy of adsorption by up to 0.02 eV (0.9%), a wider cell (where the site was the same) by 0.02 eV (0.9%), and more held layers by 0.02 eV (1.2%), where the percentages are of those energies' mean size.", "method": "Plane-wave PAW DFT in our DFT code. rev-vdW-DF2 made the structures and vibrations, from starts that learned potentials proposed, and r²SCAN+rVV10, optB88-vdW and RPBE are single points on those structures. optB88-vdW is close kin to rev-vdW-DF2, so their agreement shows little, and RPBE has no dispersion, so it binds large fragments too weakly. A star marks what is adsorbed. Each fragment is alone in its cell on a clean face, where a film that grows is crowded and rough. Energies are electronic, with no zero-point energy unless they say so. The slab is Al72Ru54, with its lowest 72 atoms held, in a cell of 1.61 nm² by 30 Å, with a dipole correction. Its k-mesh is 2×2 shifted for structures and 3×3 for energies, which are extrapolated from a Gaussian smearing of 0.2 eV. Each energy had a search for lower electronic states. rev-vdW-DF2's also tested for a magnet, and the other methods have spin only where it found one. Wavenumbers are with the slab held still, so by the reduced mass the stretch of a bond to one of its atoms is too low, by up to about half where that atom is much the lighter. Reactants and products are each at their lowest found, and apart, from runs that aren't among those timed here. For a metal complex that any cycle doses, a whole silane, H2, O2, O3 and N2O, that is only among the forms in which it lands from the gas. Free molecules and solids were relaxed in rev-vdW-DF2 too, in cells and meshes of their own, and each method has one cutoff for them and the slab. Atoms count as bonded within 1.22 times the sum of their covalent radii plus 0.1 Å, and hollows of different stacking aren't told apart.", "search": "The learned potential PET-MAD began 32 scans, and refined the lowest, which it also tried at 24 other places. Another learned potential climbed from 32 copies of the lowest tops. A second search began from a low pose of Ru(acac)2(CO)2* that DFT had relaxed. DFT tried 4 of the lowest paths, and a lower one may exist. Moves between sites and conformers are taken to be faster than the step. One calculator jumped between all these structures, which is the likely cause of any warning on its trajectory's energy.", "known_errors": ["Against 15 barriers of small molecules on Ru, Rh, Ir and NiAl, derived from measurements (three are those of functionals that match molecular beams, one of them RPBE), the mean absolute error was 0.41 eV (46% of the mean size) in rev-vdW-DF2, 0.50 (55%) in r²SCAN+rVV10, 0.35 (39%) in optB88-vdW and 0.16 (18%) in RPBE. On average rev-vdW-DF2 put the 7 from the gas 0.56 eV (77%) too low, the 5 splittings on the surface 0.29 eV (31%) too low and the 3 recombinations 0.28 eV (22%) too high. In rev-vdW-DF2, 29 differences between them of over 0.2 eV (0.87 on average) were 58% off, and 86% had the right sign. So rev-vdW-DF2 missed our pass mark (0.2 eV and 25%, with differences under 50% off and 85% right in sign). RPBE met it. Trends between faces are barely tested. No measured case had a halogen, a precursor or a large ligand, or was on Mo or a silicide.", "In all 26 whole reactions that were checked against tabulated enthalpies (of metal halides, carbonyls and RuO₄), all four methods put the way from the gaseous precursor to the film too far uphill, by a mean 1.6 to 1.9 eV a molecule (47% to 57% of the mean size). Their spread doesn't show this error, and how it's shared among the steps is unknown.", "A random 162 steps were searched again on PET-MAD alone, about three times as hard and from another seed. In rev-vdW-DF2 its top was over 0.1 eV lower (about 14% of a typical barrier) in 24, and that much higher in 11. Only 10 of the lower ones were converged saddles that lead to the products, and those were at most 0.5 eV lower.", "As a test of the program alone, VASP made r²SCAN+rVV10 single points on the same structures for 1099 steps of smaller fragments without spin. Its barriers differed from our DFT code's by a mean 0.004 eV (0.6% of their mean size), and by at most 0.03."], "outcome": "The top is a saddle that was converged on DFT's forces, with a negative curvature along its mode. DFT relaxations from its two sides gave the structures before and after it. Those could stop at 0.05 eV/Å, so either may be a shelf and no true minimum. The saddle's mode hardly changes the reacting Ru–C distance, so it's mainly another motion, such as a turn, a slide or an approach to the slab.", "top_above_the_reactants_eV": {"rev-vdW-DF2": 0.81, "r²SCAN+rVV10": 0.92, "optB88-vdW": 0.78, "RPBE": 0.81, "range": "0.14 eV, 17% of their mean size (0.14 eV without RPBE)"}, "top_above_the_free_molecule_eV": {"rev-vdW-DF2": -3.7, "r²SCAN+rVV10": -3.53, "optB88-vdW": -4.08, "RPBE": -1.38, "range": "2.70 eV, 85% of their mean size (0.55 eV without RPBE)", "signs": "agree"}, "reaction_energy_eV": {"rev-vdW-DF2": -1.61, "r²SCAN+rVV10": -1.42, "optB88-vdW": -1.5, "RPBE": -1.65, "range": "0.23 eV, 15% of their mean size (0.19 eV without RPBE)", "signs": "agree"}, "rates": {"about": "By transition-state theory, at kT/h over the highest in free energy of the top and the two sides, with no tunnelling, diffusion or count of equivalent paths. Where two fragments meet, a constant is per site, and is to be multiplied by both coverages. The adsorbate's atoms vibrate harmonically on a rigid slab, with imaginary modes and those under 50 cm⁻¹ raised to that, which understates the entropy of what is loosely bound.", "°C": [200, 300, 400], "forward": {"rev-vdW-DF2_zero_point_change_to_the_top_eV": -0.03, "rev-vdW-DF2_prefactor_over_the_top_at_300_°C_per_s": "3.5e+12", "log10_rate_constant_per_s": {"rev-vdW-DF2": [4.2, 5.6, 6.7], "r²SCAN+rVV10": [3.0, 4.7, 5.9], "optB88-vdW": [4.5, 5.9, 6.9], "RPBE": [4.1, 5.6, 6.7], "range": [1.5, 1.2, 1.0], "range_without_RPBE": [1.5, 1.2, 1.0]}}, "backward": {"rev-vdW-DF2_zero_point_change_to_the_top_eV": 0.01, "rev-vdW-DF2_prefactor_over_the_top_at_300_°C_per_s": "1.0e+13", "log10_rate_constant_per_s": {"rev-vdW-DF2": [-12.8, -8.3, -5.1], "r²SCAN+rVV10": [-12.0, -7.6, -4.6], "optB88-vdW": [-11.4, -7.1, -4.1], "RPBE": [-13.4, -8.8, -5.5], "range": [2.0, 1.7, 1.4], "range_without_RPBE": [1.4, 1.2, 1.0]}}, "from_the_gas": {"about": "Of an ideal gas that is trapped at every collision, and then either leaves or takes this step, on 15 sites a nm².", "collisions_per_site_and_s_at_10_Pa": [4300.0, 3900.0, 3600.0], "log10_chance_per_collision": {"rev-vdW-DF2": [0.0, 0.0, 0.0], "r²SCAN+rVV10": [0.0, 0.0, 0.0], "optB88-vdW": [0.0, 0.0, 0.0], "RPBE": [0.0, 0.0, 0.0], "range": [0.0, 0.0, 0.0], "range_without_RPBE": [0.0, 0.0, 0.0]}}}, "in_rev-vdW-DF2": {"apart": {"Ru(acac)2(CO)2*": "O to 1 Al (×4); C to 1 Al", "Ru(acac)(CO)2*": "Ru to 4 Al and 1 Ru; O to 1 Al (×2)", "acac*": "O to 1 Al (×2); C to 1 Al (×2)"}, "along_the_path": {"before": {"eV_against_the_top_on_the_structures_mesh": -0.72, "parting_Ru1–C8_Å": 2.33, "bonded": "O to 1 Al (×5); C to 1 Al"}, "top": {"eV_against_the_top_on_the_structures_mesh": 0.0, "parting_Ru1–C8_Å": 3.4, "bonded": "Ru to 1 Al; O to 2 Al; O to 1 Al (×4); C to 1 Al"}, "after": {"eV_against_the_top_on_the_structures_mesh": -2.08, "parting_Ru1–C8_Å": 4.77, "bonded": "Ru to 4 Al and 1 Ru; O to 1 Al (×4); C to 1 Al"}}, "at_the_top": {"bonds_to_the_slab_Å": {"Ru1–Al(s)": [3.12], "O7–Al(s)": [1.95, 2.38], "O15–Al(s)": [1.81], "O21–Al(s)": [1.83], "C24–Al(s)": [2.11], "O29–Al(s)": [1.87], "O31–Al(s)": [2.09]}, "own_bonds_Å": {"C2–C6": 1.5, "C6–O7": 1.31, "C6–C8": 1.4, "C8–C10": 1.41, "C10–C11": 1.5, "C10–O15": 1.28, "C16–C20": 1.51, "C20–O21": 1.33, "C20–C22": 1.39, "C22–C24": 1.49, "C24–C25": 1.52, "Ru1–O29": 2.07, "C24–O29": 1.48, "Ru1–C30": 1.74, "C30–O31": 1.21, "Ru1–C32": 1.85, "C32–O33": 1.17}, "bader_charge_e": -3.76, "bader_charges_e": {"Ru1": 0.58, "C2": 0.02, "C6": 0.69, "O7": -1.38, "C8": -0.07, "C10": 0.76, "C11": 0.0, "O15": -1.37, "C16": 0.01, "C20": 0.57, "O21": -1.35, "C22": -0.21, "C24": -0.1, "C25": 0.02, "O29": -1.25, "C30": 0.74, "O31": -1.3, "C32": 0.84, "O33": -1.15}, "work_function_eV": {"clean": 3.39, "with_it": 3.58}, "largest_move_of_a_slab_atom_Å": 0.2, "wavenumbers_cm-1": "33i 30 48 51 65 74 77 101 109 111 117 121 131 140 147 160 174 179 179 181 184 185 200 228 248 269 281 337 351 368 402 413 419 420 461 476 494 495 519 523 558 580 598 600 628 675 683 750 799 820 877 900 935 938 983 993 1000 1006 1008 1010 1020 1049 1132 1175 1183 1245 1329 1338 1340 1343 1346 1350 1405 1406 1408 1411 1417 1421 1427 1427 1462 1504 1525 1704 1937 2871 2890 2906 2932 2948 2954 2965 2980 2987 3021 3039 3042 3053 3090", "structure_Å": "Ru1 0.00 0.00 3.10; C2 -3.39 3.05 3.72; H3 -4.31 3.54 3.35; H4 -3.47 2.92 4.80; H5 -2.55 3.72 3.48; C6 -3.23 1.75 3.00; O7 -3.05 1.86 1.71; C8 -3.30 0.52 3.68; H9 -3.23 0.59 4.77; C10 -3.69 -0.73 3.18; C11 -3.78 -1.91 4.10; H12 -4.83 -2.24 4.17; H13 -3.40 -1.69 5.11; H14 -3.21 -2.74 3.65; O15 -4.10 -0.94 1.98; C16 -1.53 -5.49 3.15; H17 -2.28 -6.01 2.52; H18 -2.07 -5.15 4.06; H19 -0.75 -6.20 3.46; C20 -0.98 -4.29 2.44; O21 -1.91 -3.47 1.95; C22 0.39 -4.07 2.39; H23 0.99 -4.84 2.88; C24 1.17 -2.83 2.07; C25 2.18 -2.54 3.16; H26 2.83 -3.42 3.33; H27 1.69 -2.27 4.12; H28 2.84 -1.69 2.88; O29 0.25 -1.68 1.92; C30 1.48 0.81 2.68; O31 2.46 1.28 2.15; C32 -0.38 1.42 4.22; O33 -0.55 2.31 4.96; Al(s) 0.04 -1.07 0.17; Al(s) -4.13 3.16 0.02; Al(s) -2.12 1.13 0.16; Al(s) -4.16 -0.99 0.16; Al(s) -2.06 -3.12 0.16; Al(s) 2.07 -3.08 0.17; Al(s) 2.20 1.12 0.09"}}, "notes": ["Ru(acac)2(CO)2* is taken as it lands from the gas, with no full bond from its Ru to the slab. A form with one may be much lower, and may be the one in which it lands on another face.", "Whatever has over nine atoms other than H is in a wider cell than the rest. Each energy is taken against its own cell's clean slab.", "Past the top further bonds part, to give Ru(CO)2* + 2 acac*, so the path doesn't end at the equation's products, and any backward rate follows only from detailed balance."], "run_times": ["a search for a fragment's poses with the learned potential PET-MAD (159 atoms): 1,944 s on 16 vCPUs (AMD EPYC).", "a search for a step's saddles with the learned potential PET-MAD, 2 runs (159 atoms): 4,348 to 4,359 s each on 16 vCPUs (AMD EPYC).", "rev-vdW-DF2 search for a saddle and its ends in our DFT code, with the learned potential PET-MAD choosing the steps, 5 runs (159 atoms): 758 to 6,373 s each on 16 vCPUs (AMD EPYC, Intel Xeon).", "rev-vdW-DF2 relaxation of a slab in our DFT code (126 atoms): 84 s on 16 vCPUs (AMD EPYC).", "rev-vdW-DF2 single point on a slab in our DFT code, with a search for lower electronic states, 3 runs (126 to 159 atoms): 59 to 871 s each on 16 vCPUs (AMD EPYC, Intel Xeon).", "r²SCAN+rVV10 single point on a slab in our DFT code, with a search for lower electronic states, 2 runs (126 to 159 atoms): 251 to 273 s each on 16 vCPUs (AMD EPYC).", "optB88-vdW single point on a slab in our DFT code, with a search for lower electronic states, 2 runs (126 to 159 atoms): 100 to 148 s each on 16 vCPUs (AMD EPYC).", "RPBE single point on a slab in our DFT code, with a search for lower electronic states, 2 runs (126 to 159 atoms): 68 to 76 s each on 16 vCPUs (AMD EPYC).", "searches for saddles and their ends with a learned potential, and not DFT (159 atoms): 34 s on one shared H100.", "rev-vdW-DF2 force constants of an adsorbate by finite differences in our DFT code, 6 runs (159 atoms): 1,081 to 2,095 s each on 16 vCPUs (AMD EPYC, Intel Xeon)."]}